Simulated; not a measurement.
{"formula": "CaMgSi2O6", "space_group": "C2/c", "property": "the elastic constants, and the bulk, shear and Young's moduli", "method": {"name": "small strains, starting from the crystal as relaxed in RPBE", "program": "our DFT code", "run_in": "RPBE", "as_run": ["Our DFT code strained the relaxed crystal, in RPBE."], "by_quantity": ["bulk modulus: RPBE, Hill's mean"], "in_general": "The cell is strained slightly along each independent direction, its atoms are relaxed, and the elastic constants are read from the stresses, in the ground state's own method and magnetic order. The moduli are Hill's means for a dense polycrystal at 0 K. They say how a perfect crystal gives at first, and nothing of when it yields or breaks. Our DFT code, VASP or ABINIT gives the forces and stresses, and our own scripts fit the constants to them. Outside our DFT code they also relax the atoms, and they correct VASP's stress for its cutoff."}, "notes": ["Our DFT code strained the relaxed crystal, in RPBE."], "structure": {"cell": {"a": 10.023, "b": 9.168, "c": 5.399, "beta": 107.07}, "sites": [["Ca", "4e", 0, 0.2038, 0.25], ["Mg", "4e", 0, 0.5945, 0.25], ["Si", "8f", 0.214, 0.092, 0.7639], ["O", "8f", 0.116, 0.4123, 0.1433], ["O", "8f", 0.1367, 0.2463, 0.6812], ["O", "8f", 0.152, 0.0114, -0.0099]], "relaxed_in": "RPBE", "starting_structure": "a measured one from the Crystallography Open Database"}, "values": {"bulk_modulus_in_GPa": 86, "shear_modulus_in_GPa": 58, "Young's_modulus_in_GPa": 141}, "notes_on_the_results": {"notes": ["Elastic constants in GPa (atoms relaxed under strains of about 1%, x along a and y in the plane of a and b): C₁₁ = 160, C₁₂ = 50.5, C₁₃ = 43.3, C₂₂ = 144, C₂₃ = 51.3, C₃₃ = 238, C₄₄ = 68.4, C₅₅ = 47.4, C₆₆ = 53.0, C₁₅ = 26.1, C₂₅ = 15.0, C₃₅ = 21.3, C₄₆ = 9.8.", "A polycrystal, by Hill's mean: bulk modulus 86.4 GPa, shear modulus 57.6 GPa, Young's modulus 141 GPa, Poisson's ratio 0.23."]}, "run_times": {"this_calculation": ["Our DFT code, RPBE relaxation in a fixed cell for the elastic constants, 9 runs (20 atoms, 90 k-points): from 4 s (2 steps) to 41 s (8 steps) on 16 vCPUs (AMD EPYC), summing to 3.1 min."]}}